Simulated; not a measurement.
{"formula": "C6H12MnN8O4", "space_group": "P-1", "property": "magnetic ground state among collinear orders", "method": {"name": "r²SCAN+rVV10", "program": "dft", "known_error": "On insulators without a U in our tests, it told rightly whether a magnet has a net moment or is an antiferromagnet in 124 of 135, missed measured ordered moments by 0.4 μB on average, and gave an order to 9 of 22 that really have none. Its competing phases and elements may have used any of our builds. Put on one zero, their energies agreed within 0.13 meV per atom in nine of ten, but about one magnetic run in fifty ended in another state."}, "notes": ["The moments are spins alone, and a site's is that within a sphere whose radius is about 0.4 of its atom's shortest bond.", "r²SCAN makes azides too stable beside N₂. So an azide can seem stable though the real one would release energy by giving off N₂.", "Without a U, the gap in r²SCAN+rVV10 of a compound with moments on an open d shell can be several times too narrow."], "caution": "Some of these results are doubtful; see the notes after them.", "values": {"magnetic_order": "antiferromagnetic", "kind_of_order_is_decided_in_this_method": true, "net_moment_μB_per_formula_unit": 0.0, "site_moments_μB": {"Mn": [4.08, -4.08]}, "list_of_orders": [{"order": "the ground state's order (spins opposed in none of the Mn–Mn pairs at 5.42 Å, all at 7.50 Å and none at 8.18 Å)", "energy_meV_per_magnetic_atom": -20}, {"order": "spins opposed in all of the Mn–Mn pairs at 5.42 Å, all at 7.50 Å and none at 8.18 Å", "energy_meV_per_magnetic_atom": -19.9}, {"order": "spins opposed in none of the Mn–Mn pairs at 5.42 Å, none at 7.50 Å and all at 8.18 Å", "energy_meV_per_magnetic_atom": -19.5}, {"order": "spins opposed in all of the Mn–Mn pairs at 5.42 Å, none at 7.50 Å and all at 8.18 Å", "energy_meV_per_magnetic_atom": -19.2}, {"order": "parallel spins", "energy_meV_per_magnetic_atom": 0}]}, "structure": {"cell": {"a": 5.418, "b": 8.188, "c": 7.5, "alpha": 62.84, "beta": 88.95, "gamma": 87.11}, "sites": [["Mn", "1a", 0, 0, 0], ["C", "2i", 0.1612, 0.5067, 0.3516], ["C", "2i", 0.212, 0.3966, 0.5508], ["C", "2i", 0.3227, 0.5142, 0.1875], ["O", "2i", 0.1075, 0.2774, 0.8844], ["O", "2i", 0.2807, 0.9152, 0.2263], ["N", "2i", 0.0543, 0.388, 0.697], ["N", "2i", 0.1647, 0.7962, 0.6227], ["N", "2i", 0.2099, 0.8784, 0.7086], ["N", "2i", 0.2562, 0.9608, 0.7983], ["H", "2i", 0.3828, 0.6537, 0.0966], ["H", "2i", 0.2322, 0.8823, 0.3655], ["H", "2i", 0.2205, 0.4749, 0.0896], ["H", "2i", 0.3778, 0.3088, 0.602], ["H", "2i", 0.4413, -0.0262, 0.2049], ["H", "2i", 0.4841, 0.421, 0.2489]], "relaxed_in": "r²SCAN+rVV10", "starting_structure": "a measured one from the Crystallography Open Database"}, "ground_state": {"method": "r²SCAN+rVV10", "program": "dft", "energy_above_hull_meV_per_atom": 356}, "notes_on_the_results": {"notes": ["By their coarse meshes of k-points, the list's energies can be several meV off.", "The crystal's relaxation moved far from the starting structure.", "Its volume ends 5% smaller than in the measured structure from which it began. The calculation leaves out thermal and zero-point expansion.", "Spins are parallel out to 5.42 Å, and opposed in all of the Mn–Mn pairs at 7.50 Å and in half at 8.19 Å. The spins form alternating (001) layers, 6.7 Å apart.", "This is the lowest state found from 12 collinear starts. The list's distances and energies, per Mn, are from rougher runs with fewer k-points, on the structure relaxed from parallel spins. With the two compared states relaxed and with the full k-points, this state lies 21 meV per Mn below parallel spins. The list leaves out further states, from −1.4 up.", "Holding a net 1 μB per Mn in place of 5 costs 1.9 eV with no atom moved, so that wasn't relaxed. Holding a net 3 μB per Mn in place of 5 costs 1.5 eV with no atom moved, so that wasn't relaxed."]}}